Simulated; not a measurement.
{"formula": "Dy3AgGeS7", "space_group": "P6_3", "property": "point defect", "of": {"defect": "Sr on Ag's site"}, "method": {"name": "r²SCAN supercell at one k-point, searched from several starting structures in PBEsol, corrected for its size, and set against HSE06's band edges", "program": "VASP 6.6.1, with our DFT code for the band edges and the permittivity, and pydefect 0.10.1 for the correction"}, "notes": ["Charges from +1 to −1 were calculated, in a supercell of 48 atoms whose images lie 10.0 Å apart. There, at one mean-value k-point, away from Γ, VASP relaxed eleven defect structures with PBEsol, and then, with r²SCAN, the best at each charge that the defect held. A relaxation stops, often at its first step in the second functional, once it is predicted to gain under 4 meV more in the first or 8 meV in the second, and that gain is counted. One that runs out of steps may have up to 50 meV left. The size correction (after Kumagai and Oba) uses a static permittivity of 15.8 to 16.3 by axis.", "Aligned by the mean electrostatic potential, HSE06's valence-band top lies 0.40 eV below r²SCAN's, and its conduction-band bottom 0.20 eV above r²SCAN's, whose gap is 2.33 eV with the supercell's settings. The 4f electrons of Dy are held in the core, so any band edge, level or trapping that they would bring is left out. Unless it is said below, a deep level stays put while those edges move, so its depth changes by that edge's shift.", "This Sr has its usual valence at a charge of +1, so at −1 the last electrons may be trapped on the host's atoms beside it. Only the nearest neighbours are listed, so longer bonds may be left out. HSE06 often makes so wide a gap too narrow, by a few tenths of an eV or, in the widest, by over 2 eV, so levels may lie further from one edge or both than is given, and one just inside the true gap may be missed. The edges' error also passes into the formation energies of charged states, and of those with a shallow or localised carrier.", "The remaining notes are on the crystal's structure and ground state.", "Dy is calculated as trivalent, with its 4f electrons held in the core, so their moment and levels are left out. Its PAW file is pslibrary's, regenerated with an added f projector that was set by agreement with VASP.", "r²SCAN puts Cu's and Ag's filled d levels too high, so such a compound's gap is typically 0.6 to 1.1 eV too narrow, and can close."], "structure": {"cell": {"a": 9.981, "c": 5.774}, "sites": [["Ag", "2a", 0, 0, 0], ["Dy", "6c", 0.1332, 0.361, 0.3978], ["Ge", "2b", "1/3", "2/3", 0.813], ["S", "2b", "1/3", "2/3", 0.1919], ["S", "6c", 0.107, 0.275, 0.9366], ["S", "6c", 0.1016, 0.5807, 0.6514]], "relaxed_in": "r²SCAN", "starting_structure": "a guess, made by putting other elements into another crystal's structure, and relaxing or resizing it with learned potentials"}, "values": {"host_band_gap_eV": 2.92, "stable_charges": [1, -1], "transition_levels": [{"charges": "+1/-1", "above_valence_band_eV": 2.39, "below_conduction_band_eV": 0.54}], "formation_energy_with_fermi_level_at_valence_band_top_eV": {"+1": 1.51, "0": 4.24, "-1": 6.28}, "formation_energy_with_fermi_level_in_mid_gap_eV": 2.97, "growth_for_these_energies": {"favours_the_defect": "most", "chemical_potentials_from_elements_at_0_K_eV": {"Sr": -4.67, "Ag": 0.0}, "in_equilibrium_with": ["the phases into which the crystal would decompose, in its place", "elemental Ag", "solid GeS₂ from the Materials Project", "solid Ag₂GeS₃ from our own calculations", "solid SrAg₂GeS₄ from OQMD"]}, "capture_of_a_carrier": {"charge_before": -1, "captures": "hole", "zero_phonon_line_eV": 2.04, "relaxation_energy_eV": 0.44, "mean_phonon_energy_meV": 29, "huang_rhys_factor": 15.3, "classical_barrier_to_nonradiative_capture_eV": 1.48, "emission_peak_if_radiative_eV": 1.61, "emission_width_at_300_K_eV": 0.37}}, "ground_state": {"method": "r²SCAN", "program": "our DFT code", "energy_above_hull_meV_per_atom": 10, "magnetic_order_without_4f_moments": "none"}, "notes_on_the_results": {"notes": ["The level (+1/−1) takes more than one electron at once (negative U), and there the charge 0 lies 0.34 eV higher.", "At a charge of +1, it has 6 S at 2.74 to 2.85 Å and 2 Ag at 2.98 to 3.17 Å, where Ag had 3 S at 2.42 Å and 2 Ag at 2.89 Å, and lies 0.9 Å off the site, and 2 Ag atoms have moved 0.8 to 1.0 Å off their sites. At a charge of −1, it has 6 S at 2.74 to 2.84 Å and 2 Ag at 3.01 to 3.11 Å, where Ag had 3 S at 2.42 Å and 2 Ag at 2.89 Å, and lies 0.9 Å off the site, and 2 Ag atoms have moved 0.9 to 1.1 Å off their sites.", "These energies put the crystal 10 meV per atom above its competing phases of other formulas, which is within the functional's error, so it is taken as level with them, which narrows the chemical potentials' range or fixes them.", "At a charge of −1 the defect can capture a hole from the valence-band top, which frees 2.04 eV. The atoms then move, by 4.0 amu^½ Å in mass-weighted distance, and give 0.44 eV to phonons, so the emission peaks at 1.61 eV. Of that relaxation, 0.05 eV is the correction for the cell's size, mostly for the ions' polarisation beyond it. The motion and its forces are only those within the cell. By the forces that set off that motion, the phonons' mean energy is 29 meV, and so the Huang–Rhys factor is 15. That makes the band 0.26 eV wide at half its height in the cold, and 0.37 eV at 300 K. The two states' parabolas cross 1.5 eV up, which is the classical barrier to capture without light. Any error in HSE06's gap passes into these energies. This capture is at the level (0/−1), 2.04 eV above the valence-band top and 0.88 eV below the conduction-band bottom. That isn't among the levels above, since the state at a charge of 0 misses being stable by 0.34 eV where it comes nearest. In that state, with one unpaired electron, it has 6 S at 2.74 to 2.83 Å and 2 Ag at 3.00 to 3.14 Å, where Ag had 3 S at 2.42 Å and 2 Ag at 2.89 Å, and lies 1.0 Å off the site, and 2 Ag atoms have moved 0.9 to 1.1 Å off their sites. Stiff modes rule the phonons' mean energy, so the Huang–Rhys factor is a lower bound. In our tests in GaN, this method's emission peaks were 0.15 to 0.9 eV too low."], "on_the_method": {"known_error": "Twenty donors' levels were 0.15 eV from measured ones on average, but the seven deeper than 0.1 eV were 0.4 off and the worst 1.4; formation energies were 0.5 eV off for Schottky and Frenkel pairs, nearly all in halides, and a like calculation of neutral oxygen vacancies was 0.8 eV off."}}, "run_times": {"this_property": ["Our DFT code, r²SCAN single point (24 atoms, 36 k-points): 14 s on 4 vCPUs (AMD EPYC).", "Our DFT code, HSE06 single point with band energies (24 atoms, 36 k-points, bands at 4 k-points): 11 min on 16 vCPUs (Intel Xeon).", "Our DFT code, r²SCAN single point with band energies (24 atoms, 45 k-points, bands at 4 k-points): 22 s on 4 vCPUs (AMD EPYC).", "Our DFT code, r²SCAN DFPT Γ-point phonons, permittivity and Born charges with their ground state (24 atoms, 45 k-points, 288-point k-mesh for the field's response in a reduced basis): 26 min on 16 vCPUs (Intel Xeon).", "pydefect, finite-size charge corrections, 11 runs: 2 to 3 s each on 4 vCPUs (AMD EPYC), summing to 26 s.", "Its runs, timed or not, include those on the perfect crystal, and any on an element, but not those behind its hull of competing phases."]}}